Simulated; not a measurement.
{"formula": "Sr2Pd6InGe", "space_group": "C2/m", "property": "plasma frequency and Fermi velocity", "method": {"name": "r²SCAN", "program": "The DFT code and BoltzTraP2 26.3.1", "known_error": "In our tests on 28 metals, its plasma frequencies missed the measured ones by 13% in the median and were mostly too high, most of all in the magnets Fe and FeSn, at 1.7 and 2.6 times the measured."}, "notes": ["BoltzTraP2 interpolated the bands from 699 irreducible k-points. The sums over the Fermi surface are at 300 K, without spin–orbit coupling. The plasma frequency is Drude's, unscreened. All electrons are taken to have one mean free path λ, which isn't calculated. Correlations that make electrons heavier are left out."], "structure": {"cell": {"a": 12.078, "b": 5.615, "c": 8.538, "beta": 131.12}, "sites": [["Sr", "4i", 0.2512, 0, 0.7878], ["Pd", "4i", 0.2516, 0, 0.3958], ["Pd", "8j", 0.0145, 0.2475, 0.2797], ["In", "2a", 0, 0, 0], ["Ge", "2d", 0, 0.5, 0.5]], "relaxed_in": "r²SCAN", "starting_structure": "a calculated one from the Alexandria database"}, "values": {"plasma_frequency_eV": 3.31, "rms_fermi_velocity_1e5_m_per_s": 5.36, "resistivity_times_mean_free_path_1e-16_ohm_m2": 25.7, "lowest_plasma_frequency_eV": 2.79, "highest_plasma_frequency_eV": 3.73, "resistivity_times_mean_free_path_along_best_axis_1e-16_ohm_m2": 20.7, "resistivity_times_mean_free_path_along_worst_axis_1e-16_ohm_m2": 32.3}, "ground_state": {"method": "r²SCAN", "program": "dft", "energy_above_hull_meV_per_atom": 79, "magnetic_order": "none"}, "notes_on_the_results": {"notes": ["The plasma frequency is 3.73 eV at 15° from c, 3.35 along b and 2.79 at 15° from the normal to the bc plane, with a root mean square of 3.31. On their own k-mesh, these sums have 0.32 states per eV and atom at the Fermi level.", "The resistivity times λ is 20.7 × 10⁻¹⁶ Ω m² at 14° from c, 26.9 along b and 32.3 at 14° from the normal to the bc plane, with a harmonic mean of 25.7."]}, "run_times": {"this_property": ["r²SCAN single point with band energies, 5 runs (10 atoms, 245 k-points): from 12 s (bands at 106 k-points) to 30 s (bands at 320 k-points) on 16 vCPUs (AMD EPYC), summing to 1.8 min.", "BoltzTraP2, band interpolation and Boltzmann transport, 3 runs (10 atoms, 4 bands): from 4 s (280 irreducible k-points) to 5 s (106 irreducible k-points) on 4 vCPUs (Intel Xeon), summing to 13 s.", "Together these used 30 vCPU-minutes."]}}